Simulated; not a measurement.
{"fragment": "Rh(CH2CHCH2)(CO)2", "formula": "RhC5H5O2", "face": "MnP-type RhSi(011)", "about": "Part of a network of reactions for the thermal atomic layer deposition of RhSi on itself. The slab was cut from the crystal at rev-vdW-DF2's lattice (a = 5.570, b = 3.107, c = 6.393 Å), and is 7.0 Å thick, with its lowest 50% of atoms held and Si outermost. In rev-vdW-DF2 it had the lowest surface energy of 38 endings of 9 low-index faces that aren't polar, each in its smallest cell, at chemical potentials midway between those of the film's equilibria with its two neighbouring solids. In rev-vdW-DF2's tests of this slab with Cl, CO and an adatom, a finer k-mesh than the energies' moved an energy of adsorption by up to 0.02 eV (1.2%), and more held layers by 0.05 eV (3.8%), where the percentages are of those energies' mean size. The film is taken to be this form of the crystal, though it may grow in another, or be amorphous.", "method": "Plane-wave PAW DFT. rev-vdW-DF2 made the structures and vibrations, from starts that learned potentials proposed, and r²SCAN+rVV10, optB88-vdW and RPBE are single points on those structures. optB88-vdW is close kin to rev-vdW-DF2, so their agreement shows little, and RPBE has no dispersion, so it binds large fragments too weakly. A star marks what is adsorbed. Each fragment is alone in its cell on a clean face, where a film that grows is crowded and rough. Energies are electronic, with no zero-point energy unless they say so. The slab is Rh48Si48, with its lowest 48 atoms held, in a cell of 1.58 nm² by 25 Å, with a dipole correction. Its k-mesh is 2×2 shifted for structures and 2×2 shifted for energies, which are extrapolated from a Gaussian smearing of 0.2 eV. Each energy had a search for lower electronic states. rev-vdW-DF2's also tested for a magnet, and the other methods have spin only where it found one. Free molecules and solids were relaxed in rev-vdW-DF2 too, in cells and meshes of their own, and each method has one cutoff for them and the slab. Atoms count as bonded within 1.22 times the sum of their covalent radii plus 0.1 Å, and hollows of different stacking aren't told apart. Wavenumbers are with the slab held still, so by the reduced mass the stretch of a bond to one of its atoms is too low, by up to about half where that atom is much the lighter.", "search": "The learned potential PET-MAD relaxed 112 starts, which were made by bringing the free molecule down onto the face, and as that could put its centre on the slab, 72 more that were docked. It then tried 96 changes to the lowest. Another learned potential relaxed 144 more starts. DFT relaxed 5 of the proposed structures.", "known_errors": ["Against 9 binding energies of H, O and small molecules on Ru, Rh and Ir, derived from measurements, the mean absolute error was 0.33 eV (29% of the mean size) in rev-vdW-DF2, 0.49 (43%) in r²SCAN+rVV10, 0.33 (29%) in optB88-vdW and 0.29 (25%) in RPBE. In rev-vdW-DF2, all of them were too strong. RPBE's error is mostly that of NH₃ and two alkanes, which it binds too weakly or not at all. In rev-vdW-DF2, 7 differences between them of over 0.2 eV (0.61 on average) were 25% off, and 100% had the right sign. So rev-vdW-DF2 missed our pass mark (0.2 eV and 25%, with differences under 50% off and 85% right in sign). Trends between faces are barely tested. No measured case had a halogen, a precursor or a large ligand, or was on Mo or a compound.", "In all 26 whole reactions that were checked against tabulated enthalpies (of metal halides, carbonyls and RuO₄), all four methods put the way from the gaseous precursor to the film too far uphill, by a mean 1.6 to 1.9 eV a molecule (47% to 57% of the mean size). Their spread doesn't show this error, and how it's shared among the steps is unknown.", "A random 75 early fragments were searched again, about three times as hard and from another seed. In rev-vdW-DF2 that found a state over 0.1 eV lower (3% of a mean formation energy) in 6 of them, by at most 0.8 eV. The larger ones among them had had about 50 to 65 starts on PET-MAD, where later ones have 112."], "adsorption_energy_eV": {"reaction": "Rh(CH2CHCH2)(CO)2(g) → Rh(CH2CHCH2)(CO)2*", "rev-vdW-DF2": -2.82, "r²SCAN+rVV10": -3.15, "optB88-vdW": -2.73, "RPBE": -1.04, "range": "2.11 eV, 87% of their mean size (0.42 eV without RPBE)", "signs": "agree"}, "formation_energy_eV": {"reaction": "Rh(solid) + 5 CH4(g) + 2 H2O(g) → Rh(CH2CHCH2)(CO)2* + 9.5 H2(g)", "rev-vdW-DF2": 4.85, "r²SCAN+rVV10": 5.46, "optB88-vdW": 4.71, "RPBE": 6.68, "range": "1.97 eV, 36% of their mean size (0.75 eV without RPBE)", "signs": "agree"}, "desorption": {"about": "Whole, by detailed balance with an ideal gas, assuming that every collision sticks with no barrier, on 15 sites a nm². It may react sooner. The adsorbate's atoms vibrate harmonically on a rigid slab, with imaginary modes and those under 50 cm⁻¹ raised to that, which understates the entropy of what is loosely bound.", "°C": [200, 300, 400], "rev-vdW-DF2_zero_point_change_on_adsorbing_eV": 0.03, "free_energy_of_adsorption_at_10_Pa_eV": {"rev-vdW-DF2": [-1.28, -0.96, -0.65], "r²SCAN+rVV10": [-1.61, -1.3, -0.99], "optB88-vdW": [-1.19, -0.88, -0.56], "RPBE": [0.51, 0.82, 1.13]}, "log10_rate_constant_per_s": {"rev-vdW-DF2": [-9.9, -4.8, -1.2], "r²SCAN+rVV10": [-13.4, -7.7, -3.7], "optB88-vdW": [-8.9, -4.0, -0.5], "RPBE": [9.2, 10.9, 12.2], "range": [22.6, 18.6, 15.9], "range_without_RPBE": [4.5, 3.7, 3.2]}}, "in_rev-vdW-DF2": {"bonded": "Rh to 4 Rh and 2 Si; C to 1 Si; C to 1 Rh (×2)", "bonds_to_the_slab_Å": {"Rh1–Si(s)": [2.42, 2.52], "Rh1–Rh(s)": [2.72, 2.8, 2.83, 2.96], "C2–Si(s)": [1.93], "C10–Rh(s)": [2.08], "C12–Rh(s)": [2.05]}, "own_bonds_Å": {"Rh1–C5": 2.32, "C2–C5": 1.5, "Rh1–C7": 2.26, "C5–C7": 1.39, "Rh1–C10": 2.01, "C10–O11": 1.18, "Rh1–C12": 2.03, "C12–O13": 1.18}, "bader_charge_e": -1.13, "bader_charges_e": {"Rh1": 0.03, "C2": -0.59, "C5": -0.07, "C7": -0.08, "C10": 0.8, "O11": -1.12, "C12": 0.8, "O13": -1.12}, "work_function_eV": {"clean": 4.84, "with_it": 4.84}, "d_band_centre_of_the_bonded_atoms_when_clean_eV": -2.06, "largest_move_of_a_slab_atom_Å": 0.52, "wavenumbers_cm-1": "46 62 93 106 137 146 161 201 209 237 305 375 386 396 405 419 435 451 509 543 683 763 894 938 945 984 1039 1150 1238 1368 1400 1502 1769 1797 2961 3023 3051 3070 3142", "poses_and_their_eV_above_it_on_the_structures_mesh": [["Rh to 4 Rh and 2 Si; C to 1 Si; C to 2 Rh; C to 1 Rh", -0.01], ["Rh to 4 Rh and 2 Si; C to 1 Si; C to 1 Rh (×2)", 0.0], ["Rh to 3 Rh and 2 Si; C to 1 Si; C to 1 Rh", 0.11], ["Rh to 3 Rh and 2 Si; C to 1 Si; C to 1 Rh", 0.22], ["Rh to 3 Rh and 2 Si; C to 1 Si (×2); C to 1 Rh", 0.43]], "structure_Å": "Rh1 0.00 0.00 1.09; C2 2.43 -1.43 2.29; H3 3.50 -1.28 2.47; H4 2.11 -2.41 2.69; C5 1.57 -0.30 2.77; H6 2.03 0.68 2.86; C7 0.29 -0.50 3.27; H8 -0.08 -1.51 3.45; H9 -0.23 0.30 3.80; C10 0.01 1.96 1.54; O11 0.27 2.67 2.45; C12 -1.79 -0.90 1.45; O13 -2.34 -1.45 2.34; Si(s) -0.04 -0.04 -1.44; Rh(s) -2.31 -0.36 -0.46; Rh(s) 2.02 1.10 -0.77; Rh(s) -0.66 2.16 -0.43; Rh(s) -0.29 -2.31 -0.52; Si(s) 1.93 -1.30 0.43"}, "run_times": ["a search for a fragment's poses with the learned potential PET-MAD (109 atoms): 1,769 s on 16 vCPUs (AMD EPYC).", "relaxations with a learned potential, and not DFT (109 atoms): 40 s on one shared H100.", "rev-vdW-DF2 relaxation of a slab, 6 runs (96 to 109 atoms): 34 to 1,039 s each on 16 vCPUs (AMD EPYC, Intel Xeon).", "rev-vdW-DF2 single point on a slab, with a search for lower electronic states, 4 runs (96 to 109 atoms): 30 to 694 s each on 16 vCPUs (AMD EPYC, Intel Xeon).", "r²SCAN+rVV10 single point on a slab, with a search for lower electronic states, 2 runs (96 to 109 atoms): 138 to 155 s each on 16 vCPUs (AMD EPYC).", "optB88-vdW single point on a slab, with a search for lower electronic states, 2 runs (96 to 109 atoms): 26 to 78 s each on 16 vCPUs (AMD EPYC, Intel Xeon).", "RPBE single point on a slab, with a search for lower electronic states, 2 runs (96 to 109 atoms): 19 to 115 s each on 16 vCPUs (AMD EPYC, Intel Xeon).", "rev-vdW-DF2 force constants of an adsorbate by finite differences in the DFT code, 3 runs (109 atoms): 599 to 1,493 s each on 16 vCPUs (AMD EPYC, Intel Xeon)."]}